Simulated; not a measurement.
{"formula": "Pd2MnSn", "space_group": "Fm-3m", "property": "Bader charges", "method": {"name": "r²SCAN, with Bader's analysis of the density", "program": "our DFT code", "known_error": "In our tests on over 100 crystals, our DFT code's and VASP's mean charges of an element differed by 0.01 e in the median, and by about 0.3 e at most, in perchlorates, where our DFT code's match a calculation with all the electrons."}, "notes": ["A Bader charge is not an oxidation state: in a salt it's usually smaller, and in an alloy it also counts how the atoms share the space.", "Our own script averages the atoms' charges, and gives any maximum of the density on a bond between two like atoms of a non-metal or metalloid to those atoms.", "Electrons between the atoms, as in an electride, count as an atom's unless the density has a maximum there.", "The values leave out spin–orbit coupling.", "The remaining notes are on the crystal's structure and ground state.", "r²SCAN can give a metal moments that are too large, or that the real one lacks, and can choose the wrong order."], "structure": {"cell": {"a": 6.39}, "sites": [["Pd", "8c", 0.25, 0.25, 0.25], ["Mn", "4a", 0, 0, 0], ["Sn", "4b", 0.5, 0.5, 0.5]], "relaxed_in": "r²SCAN", "starting_structure": "a measured one from the Crystallography Open Database"}, "values": {"mean_charges_e": {"Pd": -0.7, "Mn": 0.89, "Sn": 0.5}, "mean_basin_volumes_Å3": {"Pd": 18.2, "Mn": 11.6, "Sn": 17.2}}, "ground_state": {"method": "r²SCAN", "program": "our DFT code", "energy_above_hull_meV_per_atom": 0, "magnetic_order": "ferromagnetic"}, "run_times": {"this_property": ["Our DFT code, r²SCAN single point with Bader charges (4 atoms, 16×16×16 k-mesh, spin-polarised): 47 s on 4 vCPUs (Intel Xeon)."]}}